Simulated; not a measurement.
{"formula": "LaSb", "space_group": "Fm-3m", "property": "relaxed structure and ground state", "method": {"name": "BLYP", "program": "dft", "in_general": "The crystal is relaxed with density functional theory in a plane-wave PAW code, using BLYP, a GGA functional, with spin. DFT starts from a learned potential's guess (PET-MAD or PET-OMat) where that lies near the starting structure, and from the starting structure too where the guess goes far. A few collinear magnetic orders are tried wherever a moment survives, and the relaxation keeps the starting symmetry unless such an order lowers it. All this is at 0 K, for perfectly ordered crystals, without zero-point energy, spin–orbit coupling, a Hubbard U or long-range dispersion forces."}, "values": {"volume_Å3_per_atom": 37.19, "density_g_per_cm3": 5.82, "formation_energy_eV_per_atom": -1.329, "band_gap_eV": 0.0, "magnetic_order": "none"}, "structure": {"cell": {"a": 6.676}, "sites": [["La", "4a", 0, 0, 0], ["Sb", "4b", 0.5, 0.5, 0.5]], "relaxed_in": "BLYP", "starting_structure": "a measured one from the Crystallography Open Database", "before_relaxation": {"space_group": "Fm-3m", "cell": {"a": 6.49}, "sites": [["La", "4a", 0, 0, 0], ["Sb", "4b", 0.5, 0.5, 0.5]]}}, "measured": ["Measured at an unlisted temperature: a = 6.490 Å (Abdusalyamova et al., Journal of the Less-Common Metals 166, 221, 1990; COD 1537613). The relaxed volume is 8.8% larger."], "notes_on_the_results": {"notes": ["Relaxed LaSb: space group Fm-3m, 2 atoms in the primitive cell, 37.19 Å³ per atom, 5.82 g/cm³", "Neighbours: La has 6 Sb at 3.34 Å [octahedron]. Sb has 6 La at 3.34 Å [octahedron].", "Formation energy: −1.329 eV per atom, from double hcp La (space group P6_3/mmc) and rhombohedral Sb (space group R-3m).", "Magnetism: no moments. No lower state came from starting with parallel spins.", "Band gap (BLYP): none, as the valence and conduction bands overlap, by at least 0.05 eV. The density of states at the Fermi level, averaged over about 0.1 eV, is 0.05 per eV per atom."]}, "run_times": {"this_calculation": ["BLYP single point, 4 runs (2 atoms): from 1 s (5×5×5 k-mesh, spin-polarised) to 2 s (9×9×9 k-mesh, spin-polarised, light settings) on 4 vCPUs (AMD EPYC), summing to 6 s.", "BLYP relaxation, 2 runs (2 atoms): 4 s (14×14×14 k-mesh, 2 steps) and 11 s (11×11×11 k-mesh, 6 steps) on 4 vCPUs (AMD EPYC).", "BLYP single point with band energies, 3 runs (2 atoms, 9×9×9 k-mesh): from 1 s (bands at 5 k-points) to 3 s (bands at 332 k-points) on 4 vCPUs (AMD EPYC), summing to 6 s.", "Together these used 1.8 vCPU-minutes."]}}